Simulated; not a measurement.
{"formula": "CaPd3Sn2", "space_group": "P6/mmm", "property": "Mössbauer parameters", "of": {"nucleus": "119Sn"}, "method": {"name": "r²SCAN", "program": "dft", "known_error": "In our tests its isomer shifts missed 27 measured ones by 0.12 mm/s on average, and its splittings were typically a quarter off, and too large for tin(II)."}, "notes": ["The parameters are for atoms at rest. Velocities are for the γ ray of 23.87 keV. The splitting has the sign of eQVzz, for the excited level's tabulated quadrupole moment Q of −132 mb (Stone, IAEA, INDC(NDS)-0833, 2021).", "The isomer shift is against CaSnO₃ or SnO₂, from the density at the nucleus by a straight line that is fitted to the measured shifts of 27 sites. How well it ranks similar crystals hasn't been tested.", "Spin–orbit coupling is left out, which can move the gradients at and beside Sn. In our tests it moved some heavy elements' by next to nothing, and Bi's in Bi₂Se₃ by over half."], "caution": "The crystal's structure or ground state is in some doubt; see the notes after the results.", "structure": {"cell": {"a": 5.848, "c": 4.198}, "sites": [["Ca", "1a", 0, 0, 0], ["Pd", "3g", 0.5, 0, 0.5], ["Sn", "2c", "1/3", "2/3", 0]], "relaxed_in": "r²SCAN", "starting_structure": "a calculated one from the Alexandria database"}, "values": {"sites": {"Sn": {"isomer_shift_mm_per_s": 1.67, "quadrupole_splitting_mm_per_s": 1.39, "Vzz_1e21_V_per_m2": -16.7, "asymmetry": 0, "Vzz_axis": "along c"}}}, "ground_state": {"method": "r²SCAN", "program": "dft", "energy_above_hull_meV_per_atom": 56, "magnetic_order": "none"}, "notes_on_the_results": {"notes": ["By Löwdin's projections, Sn's valence shell holds 1.36 s and 2.91 p electrons, of which the p orbital along the axis of Vzz holds 1.06 electrons, and the two across it 0.93 each on average. These counts move charge from anions to cations, so they compare only between sites with like neighbours, and to about 0.03 electron. In our tests an imbalance of under 0.2 electron followed the gradient poorly. In a few test crystals an s electron was worth about +3.6 mm/s of shift, and a p electron −0.4.", "The remaining notes are on the crystal's structure and ground state.", "The crystal lies 56 meV per atom above another structure of this formula, one built by analogy with a form of CePd₃Sn₂, in space group Pnma."]}, "run_times": {"this_property": ["r²SCAN single point with electric field gradients (6 atoms, 3,920 k-points): 11 s on 16 vCPUs (Intel Xeon).", "r²SCAN single point with electric field gradients (6 atoms, 1,815 k-points): 25 s on 4 vCPUs (Intel Xeon).", "r²SCAN single point (6 atoms, 972 k-points): 29 s on 4 vCPUs (Intel Xeon).", "Together these used 6.5 vCPU-minutes."]}}